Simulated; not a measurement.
{"formula": "Hf2Mo3Al4", "space_group": "Fmmm", "property": "electric field gradients and quadrupole couplings", "method": {"name": "r²SCAN", "program": "dft", "known_error": "In our tests on 74 crystals, 83 quadrupole couplings of various elements lay typically 10% from the measured ones, and within 25% four times in five, though small ones can be far off."}, "notes": ["The gradients are for atoms at rest. Vzz is the tensor's principal value of largest size. A coupling is the size of eQVzz/h, for the isotope's tabulated quadrupole moment Q (Stone, IAEA, INDC(NDS)-0833, 2021). A site's number counts its element's sites in the structure's order.", "Spin–orbit coupling is left out, which can move the gradients at and beside Hf. In our tests it moved some heavy elements' by next to nothing, and Bi's in Bi₂Se₃ by over half."], "caution": "Some of these results are doubtful; see the notes after them.", "values": {"sites": {"Hf": {"Vzz_1e21_V_per_m2": 3.82, "asymmetry": 0.35, "isotope": "177Hf", "quadrupole_coupling_size_MHz": 312, "highest_NQR_line_MHz": 65.9}, "Mo1": {"Vzz_1e21_V_per_m2": 12.6, "asymmetry": 0.6, "isotope": "95Mo", "quadrupole_coupling_size_MHz": 6.72, "highest_NQR_line_MHz": 1.9}, "Mo2": {"Vzz_1e21_V_per_m2": -9.74, "asymmetry": 0.89, "isotope": "95Mo", "quadrupole_coupling_size_MHz": 5.18, "highest_NQR_line_MHz": 1.39}, "Al": {"Vzz_1e21_V_per_m2": -2.48, "asymmetry": 0.47, "Vzz_axis": "along c", "isotope": "27Al", "quadrupole_coupling_size_MHz": 8.79, "highest_NQR_line_MHz": 2.54}}}, "structure": {"cell": {"a": 5.187, "b": 9.185, "c": 13.098}, "sites": [["Hf", "8i", 0, 0, 0.3761], ["Mo", "4a", 0, 0, 0], ["Mo", "8e", 0.25, 0.25, 0], ["Al", "16m", 0, 0.159, 0.1748]], "relaxed_in": "r²SCAN", "starting_structure": "a calculated one from the Alexandria database"}, "ground_state": {"method": "r²SCAN", "program": "dft", "energy_above_hull_meV_per_atom": 109, "magnetic_order": "none"}, "notes_on_the_results": {"notes": ["By Löwdin's projections, Al's p orbital along the axis of Vzz holds 0.81 electrons, and the two across it 0.72 each on average. These counts move charge from anions to cations, so they compare only between sites with like neighbours, and to about 0.03 electron. In our tests an imbalance of under 0.2 electron followed the gradient poorly.", "At Hf, Mo1 and Mo2, a coarser mesh of k-points may change the gradient by up to a quarter, or by 0.04 × 10²¹ V/m² where it is small.", "Where the asymmetry is near 1, Vzz's sign and axis say little."]}, "run_times": {"this_property": ["r²SCAN single point with electric field gradients, 2 runs (9 atoms): 10 s (1,280 k-points) and 20 s (2,916 k-points) on 16 vCPUs (Intel Xeon).", "r²SCAN single point (9 atoms, 675 k-points): 20 s on 4 vCPUs (AMD EPYC).", "Together these used 9.3 vCPU-minutes."]}}